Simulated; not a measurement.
{"formula": "Rh6Sn5B2", "space_group": "P-62m", "property": "surface energy and work function", "of": {"face": "(0 0 0 1)", "terminations": ["Sn2B, with 3 Rh at 1.38 Å beneath it as cut", "3 Rh, with Sn3B at 1.41 Å beneath it as cut"]}, "method": {"name": "r²SCAN on a slab", "program": "dft", "known_error": "In our r²SCAN tests, work functions were 0.2 eV too low on average and up to 0.7 (37 faces of 16 crystals), and five elements' mean surface energies within 21% of measurement; compounds' are untested."}, "notes": ["The surface stress is rough: in our test on one face of a metal, it went from 0.8 to 1.9 N/m with the mesh and the thickness.", "The cut breaks 15.9 Rh–Sn (2.87 Å), 7.9 Rh–B (2.16 Å) and 7.9 Rh–Rh (2.76 Å) bonds per nm², besides 15.9 Sn–Sn (3.44 Å) contacts, for the two new faces together.", "The slab's two sides differ, so its energy and stress are their means, and any pair of numbers is in the order of the terminations.", "The slab is bare and stoichiometric. A learned potential (PET-OMat) chose its cut and starting positions, from which r²SCAN relaxed it, with its middle held. A reconstruction may have been missed, and no other thickness was tried.", "The values leave out spin–orbit coupling."], "structure": {"cell": {"a": 6.603, "c": 5.582}, "sites": [["Rh", "6i", 0.2523, 0, 0.2471], ["Sn", "2c", "1/3", "2/3", 0], ["Sn", "3g", 0.5971, 0, 0.5], ["B", "1a", 0, 0, 0], ["B", "1b", 0, 0, 0.5]], "relaxed_in": "r²SCAN", "starting_structure": "a measured one from the Crystallography Open Database", "slab": {"atoms": 26, "thickness_A": 11.2, "surface_cell": {"a": 6.6, "b": 6.6, "gamma": 120.0}}}, "values": {"mean_surface_energy_J_per_m2": 1.97, "work_function_eV": [4.13, 4.19], "mean_tensile_surface_stress_averaged_over_directions_N_per_m": 0.1, "outer_atoms_move_out_from_slab_middle_A": [{"Sn": -0.2, "B": -0.18}, {"Rh": -0.06}]}, "ground_state": {"method": "r²SCAN", "program": "dft", "energy_above_hull_meV_per_atom": 0, "magnetic_order": "none"}, "notes_on_the_results": {"notes": ["Another cut of this face gives 1.84 J/m²."]}, "run_times": {"this_property": ["The learned potential PET-OMat, first guess at the structure, which DFT may not use (13 atoms): 8 s on 4 vCPUs (AMD EPYC).", "The learned potential PET-OMat, screening and relaxations of candidate slabs, 3 runs (at most 112 atoms): from 48 s (1 face) to 2.1 min (12 faces) on 16 vCPUs, summing to 4.5 min.", "r²SCAN relaxation in a fixed cell, 5 runs (cell with vacuum): from 21 s (26 atoms, 36 k-points, 4 steps) to 3.1 min (104 atoms, 14 k-points, 5 steps) on 16 vCPUs (AMD EPYC), summing to 7.3 min.", "r²SCAN single point, 10 runs: from 12 s (13 atoms, 972 k-points) to 3.1 min (104 atoms, 30 k-points, cell with vacuum) on 16 vCPUs (AMD EPYC), summing to 13 min.", "Together these used 6.6 vCPU-hours.", "These runs were for 5 cuts of its faces together."]}}